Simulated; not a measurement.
{"formula": "As2O3", "space_group": "P2_1", "property": "spin–orbit splittings at the band edges", "method": {"name": "r²SCAN with spin–orbit coupling", "program": "dft", "known_error": "In our tests on 11 semiconductors with no atom heavier than tellurium, r²SCAN's split-off energies were typically 5% under the measured ones (in Carrier and Wei, arXiv:cond-mat/0403409), while its gaps are usually too narrow, and its spin splittings have had only one test against measurement (Sakano et al., arXiv:1205.3005)."}, "notes": ["The bands, and so the gap, were made self-consistent with spin–orbit coupling, with no atom moved.", "Coordinates of k are in the reciprocal axes of the conventional cell.", "The remaining notes are on the crystal's structure and ground state.", "A crystal with this formula and space group has been made, but this one began from another, predicted structure, and needn't have the same arrangement of atoms.", "The gap in r²SCAN+rVV10 is typically 20 to 30% too narrow, by our tests."], "caution": "The crystal's structure or ground state is in some doubt; see the notes after the results.", "values": {"r²SCAN_gap_without_the_coupling_eV": 3.81, "r²SCAN_gap_with_the_coupling_eV": 3.79, "valence_top_at": "Γ", "conduction_bottom_at": "near k = (0.42, 0, 0.21)", "valence_spin_splitting_meV": 0, "valence_spin_splitting_coefficient_α_eV_Å": "under 0.05", "conduction_spin_splitting_meV": 43}, "measured": ["Measured on As2O3 (monoclinic, P21/c): band gap 4.0 eV.", "Measured on As2O3 (phase not stated): band gap 4.0 eV.", "Measured on As2O3 (phase not stated): band gap 4.0 eV (approximate value)."], "structure": {"cell": {"a": 8.049, "b": 4.536, "c": 8.886, "beta": 101.8}, "sites": [["As", "2a", 0.0603, 0, 0.1257], ["As", "2a", 0.1342, 0.3475, 0.559], ["As", "2a", 0.3647, -0.0137, 0.9466], ["As", "2a", 0.4265, 0.4261, 0.3741], ["O", "2a", 0.0238, 0.3774, 0.0696], ["O", "2a", 0.0743, 0.7269, 0.5348], ["O", "2a", 0.2186, 0.3056, 0.3859], ["O", "2a", 0.281, -0.0229, 0.1199], ["O", "2a", 0.4274, 0.3662, 0.9584], ["O", "2a", 0.4552, 0.602, 0.5605]], "relaxed_in": "r²SCAN+rVV10", "starting_structure": "a calculated one from the Alexandria database"}, "ground_state": {"method": "r²SCAN+rVV10", "program": "dft", "energy_above_hull_meV_per_atom": 8, "magnetic_order": "none"}, "notes_on_the_results": {"notes": ["Without the coupling, neither edge is a threefold level that lies clear of the other bands, so no split-off energy is given.", "Spins at the valence edge: the band's two branches lie within 1 meV of each other. Near Γ they have no splitting that is linear in k, or one with a coefficient under 0.05 eV Å. The fit gives about 0.026, which is too small to be resolved here.", "Spins at the conduction edge: the band's two branches lie 43 meV apart. The edge lies 0.152 Å⁻¹ from the zone-boundary point k = (0.5, 0, 0), where time reversal makes them meet, and 71 meV lower than the band there. That is more than the splitting, so the edge has been moved by something else, and no linear coefficient describes it. Close to that point the band's branches part by 2αk, with α of 0.35 eV Å along [2 0 −3] and next to nothing across it, which doesn't count as the edge's.", "The remaining notes are on the crystal's structure and ground state.", "The crystal's relaxation moved far from the starting structure.", "The crystal lies 8 meV per atom above another structure of this formula, a measured one (COD 9009693) in space group P2_1/c."]}, "run_times": {"this_property": ["r²SCAN single point (20 atoms, 32 k-points): 16 s on 4 vCPUs (AMD EPYC).", "r²SCAN single point (20 atoms, 120 k-points): 10 s on 16 vCPUs (AMD EPYC).", "r²SCAN single point with band energies, 2 runs (20 atoms, 32 k-points): 9 s (bands at 34 k-points) and 20 s (bands at 93 k-points) on 16 vCPUs (AMD EPYC).", "r²SCAN single point with band energies (20 atoms, 32 k-points, bands at 10 k-points): 15 s on 4 vCPUs (AMD EPYC).", "r²SCAN+SOC single point with band energies (20 atoms, 32 k-points, with a search for the band edges over many further k-points): 95 s on 16 vCPUs (AMD EPYC).", "Together these used 38 vCPU-minutes."]}}